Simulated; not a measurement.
{"formula": "Ag4TeO5", "space_group": "C2/c", "property": "electric field gradients and quadrupole couplings", "method": {"name": "r²SCAN", "program": "dft", "known_error": "In our tests on 74 crystals, 83 quadrupole couplings of various elements lay typically 10% from the measured ones, and within 25% four times in five, though small ones can be far off."}, "notes": ["The gradients are for atoms at rest. Vzz is the tensor's principal value of largest size. A coupling is the size of eQVzz/h, for the isotope's tabulated quadrupole moment Q (Stone, IAEA, INDC(NDS)-0833, 2021). A site's number counts its element's sites in the structure's order.", "Spin–orbit coupling is left out, which can move the gradients at and beside Te. In our tests it moved some heavy elements' by next to nothing, and Bi's in Bi₂Se₃ by over half.", "The remaining notes are on the crystal's structure and ground state.", "The ground state's band edges weren't searched for again with spin–orbit coupling, so its gap with that may be too wide. The ground state's two gaps alone don't show whether spin–orbit coupling has inverted the bands.", "r²SCAN puts Cu's and Ag's filled d levels too high, so such a compound's gap is typically 0.8 to 1.5 eV too narrow, and can close."], "caution": "Some of these results are doubtful; see the notes after them.", "values": {"sites": {"Ag1": {"Vzz_1e21_V_per_m2": -9.99, "asymmetry": 0.82}, "Ag2": {"Vzz_1e21_V_per_m2": -13.8, "asymmetry": 0.43}, "Ag3": {"Vzz_1e21_V_per_m2": 5.43, "asymmetry": 0.74}, "Ag4": {"Vzz_1e21_V_per_m2": -14.8, "asymmetry": 0.24}, "Ag5": {"Vzz_1e21_V_per_m2": -5.2, "asymmetry": 0.96}, "Te": {"Vzz_1e21_V_per_m2": -9.15, "asymmetry": 0.78}, "O1": {"Vzz_1e21_V_per_m2": 10.7, "asymmetry": 0.67, "Vzz_axis": "towards a neighbouring Te", "isotope": "17O", "quadrupole_coupling_size_MHz": 6.61, "highest_NQR_line_MHz": 1.85}, "O2": {"Vzz_1e21_V_per_m2": 9.56, "asymmetry": 0.26, "Vzz_axis": "towards a neighbouring Te", "isotope": "17O", "quadrupole_coupling_size_MHz": 5.92, "highest_NQR_line_MHz": 1.75}, "O3": {"Vzz_1e21_V_per_m2": 11.2, "asymmetry": 0.3, "Vzz_axis": "towards a neighbouring Te", "isotope": "17O", "quadrupole_coupling_size_MHz": 6.96, "highest_NQR_line_MHz": 2.05}, "O4": {"Vzz_1e21_V_per_m2": 11.2, "asymmetry": 0.3, "Vzz_axis": "towards a neighbouring Te", "isotope": "17O", "quadrupole_coupling_size_MHz": 6.92, "highest_NQR_line_MHz": 2.04}, "O5": {"Vzz_1e21_V_per_m2": -9.58, "asymmetry": 0.79, "Vzz_axis": "at 89° to its shortest bond (to Te)", "isotope": "17O", "quadrupole_coupling_size_MHz": 5.93, "highest_NQR_line_MHz": 1.62}}}, "structure": {"cell": {"a": 16.045, "b": 6.242, "c": 11.338, "beta": 105.26}, "sites": [["Ag", "4c", 0.25, 0.25, 0], ["Ag", "4e", 0, 0.0795, 0.25], ["Ag", "8f", 0.0625, 0.2319, 0.0284], ["Ag", "8f", 0.0914, 0.3669, 0.754], ["Ag", "8f", 0.2017, 0.1, 0.2306], ["Te", "8f", 0.1499, 0.2761, 0.4947], ["O", "8f", 0.0581, 0.4355, 0.3926], ["O", "8f", 0.0884, 0.1491, 0.6004], ["O", "8f", 0.124, 0.0316, 0.3888], ["O", "8f", 0.1813, 0.4819, 0.1028], ["O", "8f", 0.2392, 0.37, 0.4065]], "relaxed_in": "r²SCAN", "starting_structure": "a calculated one from the Materials Project"}, "ground_state": {"method": "r²SCAN", "program": "dft", "energy_above_hull_meV_per_atom": 10, "magnetic_order": "none"}, "notes_on_the_results": {"notes": ["By Löwdin's projections, O1's p orbital along the axis of Vzz holds 1.50 electrons, and the two across it 1.79 each on average; O3's p orbital along the axis of Vzz holds 1.49 electrons, and the two across it 1.79 each on average; O4's p orbital along the axis of Vzz holds 1.50 electrons, and the two across it 1.80 each on average. These counts move charge from anions to cations, so they compare only between sites with like neighbours, and to about 0.03 electron. In our tests such counts followed large changes of a gradient, but not always those of about 10%.", "Where the asymmetry is near 1, Vzz's sign and axis say little."]}, "run_times": {"this_property": ["r²SCAN single point with electric field gradients (40 atoms, 72 k-points): 30 s on 16 vCPUs (AMD EPYC).", "r²SCAN single point (40 atoms, 72 k-points): 35 s on 16 vCPUs (AMD EPYC).", "Together these used 17 vCPU-minutes."]}}